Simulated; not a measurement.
{"step": "Mo(CO)5* → Mo(CO)4* + CO*", "face": "Mo(111)", "about": "Part of a network of reactions for the thermal atomic layer deposition of Mo on itself. The slab was cut from the crystal at rev-vdW-DF2's lattice (a = 3.149 Å), and is 9.7 Å thick, with its lowest 50% of atoms held. In rev-vdW-DF2 its surface energy is 8% above that of the lowest face that was tried, (110). In rev-vdW-DF2's tests of this slab with Cl, CO and an adatom, a finer k-mesh than the energies' moved an energy of adsorption by up to 0.03 eV (1.5%), a wider cell (where the site was the same) by 0.010 eV (0.6%), and more held layers by 0.06 eV (3.7%), where the percentages are of those energies' mean size.", "method": "Plane-wave PAW DFT in our DFT code. rev-vdW-DF2 made the structures and vibrations, from starts that learned potentials proposed, and r²SCAN+rVV10, optB88-vdW and RPBE are single points on those structures. optB88-vdW is close kin to rev-vdW-DF2, so their agreement shows little, and RPBE has no dispersion, so it binds large fragments too weakly. A star marks what is adsorbed. Each fragment is alone in its cell on a clean face, where a film that grows is crowded and rough. Energies are electronic, with no zero-point energy unless they say so. The slab is Mo108, with its lowest 54 atoms held, in a cell of 1.55 nm² by 27.5 Å, with a dipole correction. Its k-mesh is 2×2 shifted for structures and 2×2 shifted for energies, which are extrapolated from a Gaussian smearing of 0.2 eV. Each energy had a search for lower electronic states. rev-vdW-DF2's also tested for a magnet, and the other methods have spin only where it found one. Wavenumbers are with the slab held still, so by the reduced mass the stretch of a bond to one of its atoms is too low, by up to about half where that atom is much the lighter. Reactants and products are each at their lowest found, and apart, from runs that aren't among those timed here. Atoms count as bonded within 1.22 times the sum of their covalent radii plus 0.1 Å, and hollows of different stacking aren't told apart.", "search": "The learned potential PET-MAD began 18 scans and 40 guesses with the bonds half made, and refined the lowest, which it also tried at 24 other places. Another learned potential climbed from 32 copies of the lowest tops. DFT tried 3 of the lowest paths, and a lower one may exist. Moves between sites and conformers are taken to be faster than the step. One calculator jumped between all these structures, which is the likely cause of any warning on its trajectory's energy.", "known_errors": ["Against 15 barriers of small molecules on Ru, Rh, Ir and NiAl, derived from measurements (three are those of functionals that match molecular beams, one of them RPBE), the mean absolute error was 0.41 eV (46% of the mean size) in rev-vdW-DF2, 0.50 (55%) in r²SCAN+rVV10, 0.35 (39%) in optB88-vdW and 0.16 (18%) in RPBE. On average rev-vdW-DF2 put the 7 from the gas 0.56 eV (77%) too low, the 5 splittings on the surface 0.29 eV (31%) too low and the 3 recombinations 0.28 eV (22%) too high. In rev-vdW-DF2, 29 differences between them of over 0.2 eV (0.87 on average) were 58% off, and 86% had the right sign. So rev-vdW-DF2 missed our pass mark (0.2 eV and 25%, with differences under 50% off and 85% right in sign). RPBE met it. Trends between faces are barely tested. No measured case had a halogen, a precursor or a large ligand, or was on Mo or a silicide.", "In all 26 whole reactions that were checked against tabulated enthalpies (of metal halides, carbonyls and RuO₄), all four methods put the way from the gaseous precursor to the film too far uphill, by a mean 1.6 to 1.9 eV a molecule (47% to 57% of the mean size). Their spread doesn't show this error, and how it's shared among the steps is unknown.", "A random 162 steps were searched again on PET-MAD alone, about three times as hard and from another seed. In rev-vdW-DF2 its top was over 0.1 eV lower (about 14% of a typical barrier) in 24, and that much higher in 11. Only 10 of the lower ones were converged saddles that lead to the products, and those were at most 0.5 eV lower.", "As a test of the program alone, VASP made r²SCAN+rVV10 single points on the same structures for 1099 steps of smaller fragments without spin. Its barriers differed from our DFT code's by a mean 0.004 eV (0.6% of their mean size), and by at most 0.03."], "outcome": "The top is a saddle that was converged on DFT's forces, with a negative curvature along its mode. DFT relaxations from its two sides gave the structures before and after it. Those could stop at 0.05 eV/Å, so either may be a shelf and no true minimum.", "top_above_the_reactants_eV": {"rev-vdW-DF2": 0.13, "r²SCAN+rVV10": 0.17, "optB88-vdW": 0.07, "RPBE": -0.12, "range": "0.29 eV, 237% of their mean size (0.10 eV without RPBE)"}, "reaction_energy_eV": {"rev-vdW-DF2": -0.93, "r²SCAN+rVV10": -1.0, "optB88-vdW": -0.92, "RPBE": -1.14, "range": "0.22 eV, 22% of their mean size (0.08 eV without RPBE)", "signs": "agree"}, "rates": {"about": "By transition-state theory, at kT/h over the highest in free energy of the top and the two sides, with no tunnelling, diffusion or count of equivalent paths. Where two fragments meet, a constant is per site, and is to be multiplied by both coverages. The adsorbate's atoms vibrate harmonically on a rigid slab, with imaginary modes and those under 50 cm⁻¹ raised to that, which understates the entropy of what is loosely bound.", "°C": [200, 300, 400], "forward": {"rev-vdW-DF2_zero_point_change_to_the_top_eV": 0.03, "rev-vdW-DF2_prefactor_over_the_top_at_300_°C_per_s": "6.0e+12", "log10_rate_constant_per_s": {"rev-vdW-DF2": [11.1, 11.4, 11.6], "r²SCAN+rVV10": [10.6, 11.0, 11.3], "optB88-vdW": [11.7, 11.9, 12.0], "RPBE": [13.0, 13.1, 13.1], "range": [2.4, 2.1, 1.8], "range_without_RPBE": [1.1, 0.9, 0.7]}}, "backward": {"rev-vdW-DF2_zero_point_change_to_the_top_eV": 0.04, "rev-vdW-DF2_prefactor_over_the_top_at_300_°C_per_s": "2.2e+12", "log10_rate_constant_per_s": {"rev-vdW-DF2": [0.7, 2.7, 4.1], "r²SCAN+rVV10": [-0.6, 1.7, 3.2], "optB88-vdW": [1.4, 3.3, 4.7], "RPBE": [0.4, 2.6, 4.1], "range": [2.0, 1.6, 1.5], "range_without_RPBE": [2.0, 1.6, 1.5]}}}, "in_rev-vdW-DF2": {"apart": {"Mo(CO)5*": "Mo to 4 Mo; C to 2 Mo (×3); O to 2 Mo (×2); C to 3 Mo; O to 1 Mo (×2)", "Mo(CO)4*": "Mo to 7 Mo; C to 2 Mo (×2); O to 2 Mo (×2); C to 1 Mo (×2)", "CO*": "C to 4 Mo; O to 1 Mo"}, "along_the_path": {"before": {"eV_against_the_top_on_the_structures_mesh": -0.04, "parting_Mo1–C2_Å": 2.33, "bonded": "Mo to 6 Mo; C to 2 Mo (×2); O to 2 Mo (×3); C to 3 Mo"}, "top": {"eV_against_the_top_on_the_structures_mesh": 0.0, "parting_Mo1–C2_Å": 2.75, "bonded": "Mo to 6 Mo; C to 2 Mo (×2); O to 1 Mo; O to 2 Mo (×2); C to 3 Mo"}, "after": {"eV_against_the_top_on_the_structures_mesh": -0.26, "parting_Mo1–C2_Å": 3.66, "bonded": "Mo to 6 Mo; C to 4 Mo; O to 1 Mo; C to 2 Mo; O to 2 Mo (×2); C to 3 Mo"}}, "at_the_top": {"bonds_to_the_slab_Å": {"Mo1–Mo(s)": [2.75, 2.94, 3.07, 3.11, 3.16, 3.3], "C2–Mo(s)": [1.97, 2.25], "O3–Mo(s)": [2.19], "C4–Mo(s)": [2.11, 2.22], "O5–Mo(s)": [2.13, 2.33], "C10–Mo(s)": [2.19, 2.21, 2.41], "O11–Mo(s)": [2.21, 2.25]}, "own_bonds_Å": {"C2–O3": 1.26, "Mo1–C4": 2.11, "C4–O5": 1.31, "Mo1–C6": 2.03, "C6–O7": 1.16, "Mo1–C8": 1.98, "C8–O9": 1.17, "Mo1–C10": 2.08, "C10–O11": 1.34}, "bader_charge_e": -2.92, "bader_charges_e": {"Mo1": 1.11, "C2": 0.16, "O3": -1.16, "C4": -0.02, "O5": -1.13, "C6": 0.81, "O7": -1.1, "C8": 0.76, "O9": -1.11, "C10": -0.16, "O11": -1.08}, "work_function_eV": {"clean": 4.27, "with_it": 4.87}, "d_band_centre_of_the_bonded_atoms_when_clean_eV": -0.15, "largest_move_of_a_slab_atom_Å": 0.37, "wavenumbers_cm-1": "68i 37 53 67 77 108 127 146 215 223 239 296 305 327 338 358 368 383 402 403 414 438 459 482 492 514 532 588 1081 1151 1362 1899 1960", "structure_Å": "Mo1 0.00 0.00 1.52; C2 0.79 2.62 1.20; O3 0.09 3.59 1.59; C4 2.06 -0.41 1.34; O5 2.82 -1.48 1.43; C6 -0.63 0.90 3.22; O7 -0.97 1.40 4.20; C8 0.22 -1.64 2.60; O9 0.39 -2.59 3.26; C10 -1.91 -0.73 1.14; O11 -2.46 -1.94 1.34; Mo(s) -0.42 -0.06 -1.52; Mo(s) 1.78 -1.36 -0.64; Mo(s) -0.51 2.45 -0.64; Mo(s) -0.64 -2.52 0.16; Mo(s) -2.63 1.07 0.12; Mo(s) 2.00 1.39 0.24; Mo(s) -0.42 5.08 0.07; Mo(s) 4.03 -2.59 0.08; Mo(s) -2.81 -1.41 -0.77"}}, "notes": ["Whatever has over nine atoms other than H is in a wider cell than the rest. Each energy is taken against its own cell's clean slab.", "In RPBE the top lies below the reactants or the products, so the barrier is only the rise to the higher of those."], "run_times": ["a search for a fragment's poses with the learned potential PET-MAD (119 atoms): 1,885 s on 16 vCPUs (Intel Xeon).", "a search for a step's saddles with the learned potential PET-MAD (119 atoms): 1,974 s on 16 vCPUs (AMD EPYC).", "rev-vdW-DF2 search for a saddle and its ends in our DFT code, with the learned potential PET-MAD choosing the steps, 2 runs (119 atoms): 888 to 6,778 s each on 16 vCPUs (AMD EPYC).", "rev-vdW-DF2 relaxation of a slab in our DFT code (108 atoms): 110 s on 16 vCPUs (AMD EPYC).", "rev-vdW-DF2 single point on a slab in our DFT code, with a search for lower electronic states, 3 runs (108 to 119 atoms): 54 to 739 s each on 16 vCPUs (AMD EPYC).", "r²SCAN+rVV10 single point on a slab in our DFT code, with a search for lower electronic states, 2 runs (108 to 119 atoms): 330 to 381 s each on 16 vCPUs (AMD EPYC, Intel Xeon).", "optB88-vdW single point on a slab in our DFT code, with a search for lower electronic states, 2 runs (108 to 119 atoms): 64 to 115 s each on 16 vCPUs (AMD EPYC).", "RPBE single point on a slab in our DFT code, with a search for lower electronic states, 2 runs (108 to 119 atoms): 70 to 75 s each on 16 vCPUs (AMD EPYC).", "searches for saddles and their ends with a learned potential, and not DFT (119 atoms): 36 s on one shared H100.", "rev-vdW-DF2 force constants of an adsorbate by finite differences in our DFT code, 2 runs (119 atoms): 1,578 to 2,991 s each on 16 vCPUs (AMD EPYC, Intel Xeon)."]}